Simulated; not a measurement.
{"formula": "Ca3BN3", "space_group": "P4/mmm", "property": "infrared spectrum", "method": {"name": "r²SCAN, from the harmonic vibrations at Γ and the Born charges", "program": "dft", "known_error": "In our tests of r²SCAN on 200 measured infrared and Raman lines of 41 crystals, half of the frequencies were within 1.6% and nine in ten within 7%, soft ones worst, but no intensity was compared with a measurement."}, "notes": ["By symmetry, the optical modes are 2A1g + 2Eg, seen in Raman spectra alone; and 4A2u + 4Eu, seen in infrared spectra alone.", "The lines are at their harmonic, transverse frequencies. Stability away from Γ wasn't calculated. Only some are described one by one, mostly the strongest. Intensities are areas, averaged over directions and for a mole of the formula as it's written. A relative one has the largest as 100, and is null where symmetry forbids the line. Brackets give the direction of the field that is absorbed. Only the main shares of the kinetic energy are given. A line with no motion named may still stretch bonds."], "caution": "Some of these results are doubtful; see the notes after them.", "values": {"infrared_active_lines": 8, "strongest_line_cm-1": 240, "its_intensity_km_per_mol": 2281, "total_intensity_km_per_mol": 6835, "highest_polar_longitudinal_frequency_cm-1": 1775, "lines": [{"frequency_cm-1": 109, "symmetry": "Eg", "relative_intensity": null, "raman_active": true, "kinetic_energy": "Ca 70%, N 30%"}, {"frequency_cm-1": 183, "symmetry": "A2u (∥ c)", "relative_intensity": 16, "raman_active": false, "kinetic_energy": "Ca 48%, N 38%"}, {"frequency_cm-1": 240, "symmetry": "Eu (⊥ c)", "relative_intensity": 100, "raman_active": false, "kinetic_energy": "N 71%, Ca 28%"}, {"frequency_cm-1": 265, "symmetry": "Eu (⊥ c)", "relative_intensity": 22, "raman_active": false, "kinetic_energy": "N 48%, Ca 36%, B 16%", "motion": "shifts BN₂ groups"}, {"frequency_cm-1": 292, "symmetry": "A2u (∥ c)", "relative_intensity": 6, "raman_active": false, "kinetic_energy": "Ca 75%, N 18%"}, {"frequency_cm-1": 539, "symmetry": "A2u (∥ c)", "relative_intensity": 60, "raman_active": false, "kinetic_energy": "N 91%"}, {"frequency_cm-1": 609, "symmetry": "Eu (⊥ c)", "relative_intensity": 6, "raman_active": false, "kinetic_energy": "B 73%, N 27%", "motion": "bends BN₂ groups"}, {"frequency_cm-1": 1724, "symmetry": "A2u (∥ c)", "relative_intensity": 89, "raman_active": false, "kinetic_energy": "B 72%, N 28%", "motion": "stretches B–N antisymmetrically"}], "all_absorbing_lines_cm-1": [177, 183, 240, 265, 292, 539, 609, 1724], "their_relative_intensities": [1, 16, 100, 22, 6, 60, 6, 89]}, "structure": {"cell": {"a": 3.547, "c": 8.108}, "sites": [["Ca", "1a", 0, 0, 0], ["Ca", "2h", 0.5, 0.5, 0.2771], ["B", "1b", 0, 0, 0.5], ["N", "1c", 0.5, 0.5, 0], ["N", "2g", 0, 0, 0.334]], "relaxed_in": "r²SCAN", "starting_structure": "a measured one from the Crystallography Open Database"}, "ground_state": {"method": "r²SCAN", "program": "dft", "energy_above_hull_meV_per_atom": 0, "magnetic_order": "none"}, "notes_on_the_results": {"notes": ["The second strongest line, at 1724 cm⁻¹, is 89% as strong as the strongest, so a small error could make them change places.", "The Born charges, as means over directions and each element's atoms, are 2.30 for Ca, 0.93 for B and −2.61 for N.", "The remaining notes are on the crystal's structure and ground state.", "At its size, the gap in r²SCAN is typically 20 to 40% too narrow, by our tests, and can be under half the real one."]}, "run_times": {"this_property": ["r²SCAN DFPT Γ-point phonons, permittivity and Born charges with their ground state (7 atoms, 216 k-points, 288-point k-mesh for the field's response in a reduced basis): 93 s on 16 vCPUs (AMD EPYC)."]}}